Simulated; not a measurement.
{"formula": "Cd3(AsO4)2", "space_group": "P2_1/c", "property": "point defect", "of": {"defect": "O vacancy", "site": ["O", "4e", 0.1204, 0.5624, 0.1089]}, "method": {"name": "r²SCAN supercell at one k-point, searched from several starting structures in PBEsol, corrected for its size, and set against HSE06's band edges", "program": "VASP 6.6.1, with our DFT code for the band edges and the permittivity, and pydefect 0.10.1 for the correction", "known_error": "Seven anion vacancies' levels were 0.6 eV from measured ones on average; formation energies were 0.5 eV off for Schottky and Frenkel pairs, nearly all in halides, and a like calculation of neutral oxygen vacancies was 0.8 eV off."}, "notes": ["Charges from +2 to 0 were calculated, in a supercell of 104 atoms whose images lie 10.6 Å apart. There, at one mean-value k-point, away from Γ, VASP relaxed seven defect structures with PBEsol, and then, with r²SCAN, the best at each charge that the defect held. A relaxation stops, often at its first step in the second functional, once it is predicted to gain under 4 meV more in the first or 8 meV in the second, and that gain is counted. One that runs out of steps may have up to 50 meV left. The size correction (after Kumagai and Oba) uses a static permittivity of 10.3 to 11.6 by axis. Of three sites it is on the one that is lowest at a charge of +2, by 0.71 and 1.74 eV in PBEsol. Its other charges were started only there, and on another site its levels may differ. Of the eight sites that O has, only three were calculated.", "The remaining notes are on the crystal's structure and ground state.", "The gap of an oxide of Zn, Cd, In or tetravalent Sn in r²SCAN is often half the real one."], "caution": "Some of these results are doubtful; see the notes after them.", "values": {"host_band_gap_eV": 3.5, "stable_charges": [2, 0], "further_charges_may_be_stable": true, "transition_levels": [{"charges": "+2/0", "above_valence_band_eV": 2.04, "below_conduction_band_eV": 1.46}], "formation_energy_with_fermi_level_at_valence_band_top_eV": {"+2": -3.83, "+1": -1.42, "0": 0.25}, "formation_energy_with_fermi_level_in_mid_gap_eV": -0.33, "growth_for_these_energies": {"favours_the_defect": "most", "chemical_potentials_from_elements_at_0_K_eV": {"O": -1.85}, "in_equilibrium_with": ["solid Cd₃As₂O₆ (structure by analogy)"]}, "opposite_growth": {"chemical_potentials_from_elements_at_0_K_eV": {"O": -1.1}, "in_equilibrium_with": ["O₂ gas at 1000 K and 1 bar"], "adds_to_formation_energy_eV": 0.75}, "capture_of_a_carrier": {"charge_before": 1, "captures": "electron", "zero_phonon_line_eV": 1.83, "relaxation_energy_eV": 1.19, "mean_phonon_energy_meV": 41, "huang_rhys_factor": 28.7, "classical_barrier_to_nonradiative_capture_eV": 0.09, "emission_peak_if_radiative_eV": 0.64, "emission_width_at_300_K_eV": 0.64}}, "structure": {"cell": {"a": 9.283, "b": 12.048, "c": 6.634, "beta": 98.36}, "sites": [["Cd", "4e", 0.0513, 0.1165, 0.1557], ["Cd", "4e", 0.2817, 0.0809, 0.666], ["Cd", "4e", 0.356, 0.692, 0.6305], ["As", "4e", 0.082, 0.6366, 0.8922], ["As", "4e", 0.3931, 0.0877, 0.187], ["O", "4e", 0.0764, 0.2043, 0.5972], ["O", "4e", 0.0787, 0.5669, 0.6697], ["O", "4e", 0.1204, 0.5624, 0.1089], ["O", "4e", 0.2115, 0.7345, 0.8759], ["O", "4e", 0.2644, 0.0761, 0.9812], ["O", "4e", 0.2921, 0.1341, 0.3617], ["O", "4e", 0.47, 0.5383, 0.7518], ["O", "4e", 0.477, 0.6813, 0.3457]], "relaxed_in": "r²SCAN", "starting_structure": "a measured one from the Crystallography Open Database"}, "ground_state": {"method": "r²SCAN", "program": "our DFT code", "energy_above_hull_meV_per_atom": 0, "magnetic_order": "none"}, "notes_on_the_results": {"notes": ["Aligned by the mean electrostatic potential, HSE06's valence-band top lies 0.76 eV below r²SCAN's, and its conduction-band bottom 0.39 eV above r²SCAN's, whose gap is 2.36 eV with the supercell's settings. Unless it is said below, a deep level stays put while those edges move, so its depth changes by that edge's shift.", "The level (+2/0) takes more than one electron at once (negative U), and there the charge +1 lies 0.37 eV higher.", "At a charge of +2, one O atom nearby moves 1.3 Å, to lie between two empty sites, and then has 1 As at 1.67 Å, while 3 other O atoms move 0.7 to 1.0 Å towards the site. At a charge of 0, its nearest As (at first 1.69 Å away) moves about 0.3 Å inwards.", "At a charge of +1 the defect can capture an electron from the conduction-band bottom, which frees 1.83 eV. The atoms then move, by 7.1 amu^½ Å in mass-weighted distance, and give 1.19 eV to phonons, so the emission peaks at 0.64 eV. Of that relaxation, 0.30 eV is the correction for the cell's size, mostly for the ions' polarisation beyond it. The motion and its forces are only those within the cell. By the forces that set off that motion, the phonons' mean energy is 41 meV, and so the Huang–Rhys factor is 29. That makes the band 0.52 eV wide at half its height in the cold, and 0.64 eV at 300 K. The two states' parabolas cross 0.09 eV up, which is the classical barrier to capture without light. Any error in HSE06's gap passes into these energies. This capture is at the level (+1/0), 1.67 eV above the valence-band top and 1.83 eV below the conduction-band bottom. That isn't among the levels above, since the state at a charge of +1 misses being stable by 0.37 eV where it comes nearest. In that state, with one unpaired electron and 82% of the atoms' spin on one As and three O, one Cd atom nearby moves 1.0 Å away from the site, and then has 5 O at 2.16 to 2.51 Å. Stiff modes rule the phonons' mean energy, so the Huang–Rhys factor is a lower bound. In our tests in GaN, this method's emission peaks were 0.15 to 0.9 eV too low.", "No run was made at a negative charge, since the search stops where PBEsol shows no level of the defect's own for more electrons, so such a state isn't ruled out.", "O₂ is taken as no richer than at 1000 K and 1 bar, and all else is at 0 K. With the Fermi level less than 1.92 eV above the valence-band top its energy is below zero, so it would form until it had pushed the Fermi level back.", "Only the nearest neighbours are listed, so longer bonds may be left out. HSE06 often makes so wide a gap too narrow, by a few tenths of an eV or, in the widest, by over 2 eV, so levels may lie further from one edge or both than is given, and one just inside the true gap may be missed. The edges' error also passes into the formation energies of charged states, and of those with a shallow or localised carrier."]}, "run_times": {"this_property": ["Our DFT code, r²SCAN single point (52 atoms, 12 k-points): 28 s on 4 vCPUs (AMD EPYC).", "Our DFT code, HSE06 single point with band energies (52 atoms, 12 k-points, bands at 1 k-point): 5.1 min on 32 vCPUs (AMD EPYC).", "Our DFT code, r²SCAN single point with band energies (52 atoms, 45 k-points, bands at 4 k-points): 31 s on 16 vCPUs (AMD EPYC).", "Our DFT code, r²SCAN DFPT Γ-point phonons, permittivity and Born charges with their ground state (52 atoms, 24 k-points, further k-points of its own for the field's response): 10 min on 16 vCPUs (AMD EPYC).", "pydefect, finite-size charge corrections, 9 runs: 2 to 3 s each on 4 vCPUs, summing to 25 s.", "Its runs, timed or not, include those on the perfect crystal, and any on an element, but not those behind its hull of competing phases."]}}